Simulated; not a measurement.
{"formula": "Np(PO4)Cl", "space_group": "C2/m", "property": "magnetic ground state among collinear orders", "method": {"name": "r²SCAN", "program": "dft", "known_error": "On compounds of Ce, Yb and the actinides in our tests, it told rightly whether a magnet has a net moment or is an antiferromagnet in 29 of 41, and gave moments to 30 of 43 that have no magnetic order."}, "notes": ["The moments are spins alone, and a site's is that within a sphere whose radius is about 0.4 of its atom's shortest bond.", "The values with spin–orbit coupling rest on a further run, with no atom moved and the spins started along c. All the others leave it out. A small change in an actinide's spin doesn't show that the coupling matters little.", "A partly filled 5f shell has several states in r²SCAN, and a calculation can end in one that is up to 0.1 eV per atom above the lowest, with another gap and another ranking of the magnetic orders.", "The moments on neptunium are the spins alone, without the orbital moment, which opposes the spin and is usually as large or larger. The real moments on neptunium, and their order, may be quite different, or they may vanish.", "r²SCAN puts the filled 5f levels of neptunium too high and the empty ones too low, so the real gap may be much wider than r²SCAN's, as it was by 1.5 to 2 eV in our tests of three dioxides."], "caution": "Some of these results are doubtful; see the notes after them.", "values": {"magnetic_order": "antiferromagnetic", "kind_of_order_is_decided_in_this_method": true, "net_moment_μB_per_formula_unit": 0.0, "site_moments_μB": {"Np": [2.59, -2.59]}, "with_spin_orbit": {"sizes_of_spin_moments_μB": {"Np": 2.46}}, "without_it_on_the_same_k_points": {"sizes_of_spin_moments_μB": {"Np": 2.59}}, "list_of_orders": [{"order": "the ground state's order (spins opposed in all of the Np–Np pairs at 4.02 Å, all at 4.52 Å and none at 5.63 Å)", "energy_meV_per_magnetic_atom": -2.5}, {"order": "spins opposed in all of the Np–Np pairs at 4.02 Å, all at 4.52 Å and all at 5.63 Å", "energy_meV_per_magnetic_atom": -2.1}, {"order": "spins opposed in all of the Np–Np pairs at 4.02 Å, none at 4.52 Å and all at 5.63 Å", "energy_meV_per_magnetic_atom": -1.7}, {"order": "spins opposed in all of the Np–Np pairs at 4.02 Å, none at 4.52 Å and none at 5.63 Å", "energy_meV_per_magnetic_atom": -1.1}, {"order": "parallel spins", "energy_meV_per_magnetic_atom": 0}]}, "structure": {"cell": {"a": 9.707, "b": 6.894, "c": 6.484, "beta": 104.13}, "sites": [["Np", "4i", 0.2358, 0, 0.1525], ["P", "4i", 0.365, 0, 0.7372], ["O", "4i", 0.288, 0, 0.5025], ["O", "4i", 0.4755, 0, 0.2331], ["O", "8j", 0.1853, 0.325, 0.1469], ["Cl", "4i", 0.0217, 0, 0.7618]], "relaxed_in": "r²SCAN", "starting_structure": "a calculated one from the Alexandria database"}, "ground_state": {"method": "r²SCAN", "program": "dft", "energy_above_hull_meV_per_atom": 0}, "notes_on_the_results": {"notes": ["By their coarse meshes of k-points, the list's energies can be several meV off.", "Spins are opposed in all of the Np–Np pairs at 4.02 Å and in all at 4.52 Å. The spins form (001) layers 1.9 to 4.4 Å apart, two up and two down.", "This is the lowest state found from 13 collinear starts. The list's distances and energies, per Np, are from rougher runs with fewer k-points, on the structure relaxed from parallel spins. With the full k-points, and relaxed only where that promised a gain, this state lies 2.5 meV per Np below parallel spins. Relaxing this order promised next to no gain, so its structure is the one to which the parallel start relaxed. The list leaves out further states, from −1.0 up."]}}